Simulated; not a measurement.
{"formula": "Li4Fe3Cr3Nb2O16", "space_group": "Cm", "property": "orbital make-up of the electronic states", "method": {"name": "r²SCAN+U (U = 2.5 eV on Fe and 1 eV on Cr), with Löwdin's projections of the states", "program": "our DFT code", "known_error": "In our tests on eleven compounds of Cr to Ni, VASP's U, which acts on other orbitals than our DFT code's, gave the d states 1 to 9 points more of the valence edge, in one made the lowest empty state another band's, and moved the d states' centre up by up to 0.4 eV and the anion's p down by up to 0.6 in the five where those were compared, while another choice of orbitals often changes a share by 10 to 60% of itself."}, "notes": ["Our DFT code projects the states on free atoms' orbitals, made orthogonal by Löwdin's method, and our own script averages over energy, so counts and shares are approximate.", "A shell's centre is the mean energy of the middle 80% of its filled states, over all its element's atoms, and its marks are the means around their 10% and 90% points. Its count includes its share of the bonds, so a formally empty shell has one too.", "What a shell has below the lowest energy that is counted, as in the 2s bands of N, O and F, is left out, so its count can be short.", "Energies are from the valence-band top, and states are counted down to −12 eV. A shell may have gaps between its marks, so its centre is a mean and needn't be a level. Weight in a distant band can pull a mark far out, and the centre too.", "The U lowers the filled states of the shell that it acts on and raises the empty ones, so these figures depend on its size.", "The shares of the highest filled and the lowest empty state are means over any states that are degenerate with them. Those within 0.3 eV can differ, since a flatter band nearby can outweigh that state.", "The rest of the states lies in shells that aren't named, such as most elements' outer s, or in no orbital, as between the atoms. Most metals' empty p shells aren't projected on, so their neighbours' counts and shares take in part of that weight.", "The remaining notes are on the crystal's structure and ground state.", "In our tests on oxides, the gap in r²SCAN with a U missed measured ones by 0.5 eV on average, and was about as often too wide as too narrow.", "r²SCAN+U can choose the wrong magnetic order, or give one to a crystal that really has none."], "caution": "The crystal's structure or ground state is in some doubt; see the notes after the results.", "structure": {"cell": {"a": 10.197, "b": 5.904, "c": 9.576, "beta": 90.71}, "sites": [["Li", "2a", 0, 0, 0], ["Li", "2a", 0.0006, 0, 0.4996], ["Li", "2a", 0.3316, 0, 0.4103], ["Li", "2a", 0.6645, 0, 0.9131], ["Fe", "2a", 0.8276, 0, 0.229], ["Fe", "4b", 0.4126, 0.2439, 0.7264], ["Cr", "2a", 0.1711, 0, 0.7235], ["Cr", "4b", 0.0861, 0.2549, 0.2234], ["Nb", "2a", 0.3327, 0, 0.0038], ["Nb", "2a", 0.6636, 0, 0.5018], ["O", "2a", 0.1666, 0, 0.1049], ["O", "2a", 0.3328, 0, 0.6146], ["O", "2a", 0.4802, 0, 0.8549], ["O", "2a", 0.5197, 0, 0.3463], ["O", "2a", 0.6663, 0, 0.1166], ["O", "2a", 0.8317, 0, 0.5972], ["O", "2a", 1.0011, 0, 0.314], ["O", "2a", 1.0018, 0, 0.8138], ["O", "4b", 0.0853, 0.249, 0.6016], ["O", "4b", 0.2378, 0.2755, 0.3524], ["O", "4b", 0.2558, 0.2195, 0.8517], ["O", "4b", 0.4181, 0.2472, 0.1]], "relaxed_in": "r²SCAN+U (U = 2.5 eV on Fe and 1 eV on Cr)", "starting_structure": "a calculated one from the Materials Project"}, "values": {"filled_shells": {"Fe 3d": {"electrons_per_atom": 5.7, "centre_eV": -6.33, "lower_mark_eV": -7.6, "upper_mark_eV": -2.4}, "Cr 3d": {"electrons_per_atom": 4.1, "centre_eV": -2.42, "lower_mark_eV": -5.5, "upper_mark_eV": -0.5}, "Nb 4d": {"electrons_per_atom": 2.5, "centre_eV": -5.0, "lower_mark_eV": -6.3, "upper_mark_eV": -2.6}, "O 2p": {"electrons_per_atom": 5.1, "centre_eV": -3.62, "lower_mark_eV": -5.9, "upper_mark_eV": -1.7}}, "shares_within_0.3_eV_of_the_valence_band_top_percent": {"Cr 3d": 58, "O 2p": 35, "Fe 3d": 2, "Nb 4d": 1, "the rest": 4}, "shares_within_0.3_eV_of_the_conduction_band_bottom_percent": {"Fe 3d": 80, "Nb 4d": 9, "O 2p": 6, "Cr 3d": 4, "the rest": 2}, "shares_of_the_highest_filled_state_percent": {"Cr 3d": 56, "O 2p": 38, "Fe 3d": 2, "the rest": 4}, "shares_of_the_lowest_empty_state_percent": {"Fe 3d": 86, "Nb 4d": 6, "O 2p": 5, "Cr 3d": 1, "the rest": 2}, "other_spins_edge_below_the_valence_band_top_eV": 0.43, "other_spins_edge_above_the_conduction_band_bottom_eV": 0.38, "top_and_bottom_have_opposite_spins": true}, "ground_state": {"method": "r²SCAN+U", "program": "our DFT code", "energy_above_hull_meV_per_atom": 28, "magnetic_order": "ferrimagnetic", "kind_of_order_is_decided_in_this_method": false}, "notes_on_the_results": {"notes": ["The remaining notes are on the crystal's structure and ground state.", "The magnetic order is undecided, since the lowest states are too close to rank with confidence.", "The gap depends on the order: in r²SCAN+U and on the same k-points, another state, with opposed spins and no net moment, has a gap that is 0.39 eV wider."]}, "run_times": {"this_property": ["Our DFT code, r²SCAN+U single point with density of states (28 atoms, 75 k-points, 726-point k-mesh for the density of states, spin-polarised): 2.1 min on 16 vCPUs (AMD EPYC)."]}}